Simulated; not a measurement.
{"formula": "La6AgAu", "space_group": "I4/mmm", "property": "Mössbauer parameters", "of": {"nucleus": "197Au"}, "method": {"name": "r²SCAN", "program": "dft", "known_error": "Those of linear gold(I) were 11 to 38% too small, and those of square-planar gold(III) up to 1.9 mm/s off, most of all where the measured one is near zero. These runs use the DFT code's usual PAW data, as the ground state did."}, "notes": ["The hyperfine field rests on the calculated magnetic order, leaves out its orbital and dipolar parts, which can be as large, and isn't given as a value. It has hardly been tested at this nucleus, and may be several times off.", "Spin–orbit coupling is left out, which can move the gradients at and beside Au. In our tests it moved some heavy elements' by next to nothing, and Bi's in Bi₂Se₃ by over half.", "The gradients are those of the magnetic state, whose order, uneven filling of the orbitals or slight distortion can give a site a gradient or an asymmetry that the structure's symmetry forbids.", "The line was fitted to shifts from −1.47 to +2.45 mm/s, so one outside that range may be further off.", "The remaining notes are on the crystal's structure and ground state.", "r²SCAN can give a metal moments that are too large, or that the real one lacks, and can choose the wrong order."], "values": {"sites": {"Au": {"isomer_shift_mm_per_s": null, "quadrupole_splitting_mm_per_s": -1.09, "Vzz_1e21_V_per_m2": -10.2, "asymmetry": 0, "Vzz_axis": "along c", "contact_hyperfine_field_T": null}}}, "structure": {"cell": {"a": 5.4, "c": 18.031}, "sites": [["La", "4e", 0, 0, 0.2492], ["La", "8g", 0, 0.5, 0.1029], ["Ag", "2a", 0, 0, 0], ["Au", "2b", 0, 0, 0.5]], "relaxed_in": "r²SCAN", "starting_structure": "a calculated one from the Alexandria database"}, "ground_state": {"method": "r²SCAN", "program": "dft", "energy_above_hull_meV_per_atom": null, "magnetic_order": "antiferromagnetic"}, "notes_on_the_results": {"notes": ["The parameters are for atoms at rest. Velocities are for the γ ray of 77.3 keV. The splitting has the sign of eQVzz, for the ground level's tabulated quadrupole moment Q of +547 mb (Stone, IAEA, INDC(NDS)-0833, 2021).", "At Au the isomer shift comes out as +6.44 mm/s.", "At Au the calculation gives a contact hyperfine field of size 42.5 T.", "By Löwdin's projections in the DFT code, Au's d orbitals hold 9.59 electrons, and dxy + dx²−y² − (dxz + dyz)/2 − dz² is −0.01, with z along the axis of Vzz. These counts move charge from anions to cations, so they compare only between sites with like neighbours, and to about 0.03 electron. A positive imbalance makes Vzz more positive, but uneven p orbitals, which aren't counted, often outweigh it.", "The isomer shift is against a source in Pt, from the density at the nucleus by a straight line that is fitted to the measured shifts of 12 sites. It misses those by nearly a fifth of their range, so the shift isn't given as a value.", "The remaining notes are on the crystal's structure and ground state.", "We don't give the energy above the hull, which is in doubt."]}, "run_times": {"this_property": ["r²SCAN single point with electric field gradients (16 atoms, 392 k-points, spin-polarised): 91 s on 16 vCPUs (Intel Xeon).", "r²SCAN single point with electric field gradients on a coarser k-mesh as a check (16 atoms, 243 k-points, spin-polarised): 2.6 min on 4 vCPUs (Intel Xeon).", "r²SCAN single point, 2 runs (16 atoms, 243 k-points, spin-polarised): 96 s to 1.7 min each on 16 vCPUs (AMD EPYC).", "Together these used 87 vCPU-minutes."]}}